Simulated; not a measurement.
{"formula": "Rb2NaAlP2", "space_group": "Ibam", "property": "relaxed structure and formation energy", "method": {"name": "r²SCAN+rVV10", "program": "dft"}, "notes": ["A learned potential took the relaxation's first steps, and DFT finished it. No distortion of lower symmetry was looked for, except any that an order of spins or orbitals brings, so the crystal may be unstable against one.", "The hull is built from a list of measured and predicted phases of these elements, in the same method. Most of those were relaxed by a learned potential and then loosely by DFT, which in a few left the potential's cell as it was.", "The formation energy is relative to bcc Rb, bcc Na, fcc Al and black P (measured enthalpies usually start from red P or else from white P, which lies higher).", "Our list of phases has no other structure of this formula, so none was compared.", "The gap in r²SCAN+rVV10 is typically 20 to 30% too narrow, by our tests."], "structure": {"cell": {"a": 6.639, "b": 15.108, "c": 6.325}, "sites": [["Rb", "8j", 0.23, 0.1763, 0], ["Na", "4a", 0, 0, 0.25], ["Al", "4b", 0.5, 0, 0.25], ["P", "8j", 0.198, 0.413, 0]], "relaxed_in": "r²SCAN+rVV10", "before_relaxation": {"source": "a calculated one, made by putting other elements into a structure from the Materials Project or the Crystallography Open Database and relaxing it with the learned potential PET-OMat", "space_group": "Ibam", "cell": {"a": 6.735, "b": 15.433, "c": 6.399}, "sites": [["Rb", "8j", 0.236, 0.1744, 0], ["Na", "4a", 0, 0, 0.25], ["Al", "4b", 0.5, 0, 0.25], ["P", "8j", 0.1967, 0.414, 0]]}}, "values": {"formation_energy_eV_per_atom": -0.695, "energy_above_hull_meV_per_atom": 0, "cohesive_energy_eV_per_atom": 2.97, "band_gap_eV": 1.98, "gap_is_direct": false, "least_direct_gap_eV": 2.28, "density_g_per_cm3": 2.96, "volume_Å3_per_atom": 26.43, "magnetic_order": "none", "dimensions_of_bonding": 3, "is_polar": false, "nearest_neighbours_Å": {"Al–P": 2.44, "Na–P": 2.87, "Rb–P": 3.39}, "neighbours": {"Rb": "5 P at 3.39 to 3.78 Å, 2 Na at 3.45 Å and 2 Al at 3.58 Å [1 more P at 4.01 Å]", "Na": "4 P at 2.87 Å [NaP₄, with angles of 91, 113 and 126°]", "Al": "4 P at 2.44 Å [AlP₄ tetrahedron, angles 99 to 115°]", "P": "2 Al at 2.44 Å (81° apart), 2 Na at 2.87 Å and 5 Rb at 3.39 to 3.78 Å"}, "shortest_distances_of_other_pairs_Å": {"Na–Na": 3.16, "Al–Al": 3.16, "Na–Al": 3.32, "Rb–Rb": 3.88}, "lowest_mixture_of_other_formulas": [{"formula": "Rb3Al2P3", "space_group": "P2_1/m", "share_of_atoms": 0.593, "formation_energy_eV_per_atom": -0.727, "structure_is_by_analogy": true}, {"formula": "Na3P", "space_group": "P6_3/mmc", "share_of_atoms": 0.222, "formation_energy_eV_per_atom": -0.464, "structure_is_from": "the Materials Project"}, {"formula": "Rb6AlP3", "space_group": "P2_1/m", "share_of_atoms": 0.185, "formation_energy_eV_per_atom": -0.518, "structure_is_by_analogy": true}], "energy_above_that_mixture_meV_per_atom": -66}, "notes_on_the_results": {"notes": ["Through its 4 P, Na shares edges with 2 Na and 2 Al, and corners with 4 Al. Through its 4 P, Al shares edges with 2 Na and 2 Al, and corners with 4 Na. That count leaves out Rb.", "The relaxed crystal is itself among the listed phases, one from OQMD.", "No moments survive from a start with parallel spins.", "The band gap is indirect, from a point near k = (0.42, 0, 0) to Γ. The least direct gap lies at Γ. Here k is in the reciprocal axes of the conventional cell."], "on_the_method": {"known_error": "On compounds with a large volume per atom in our tests, it missed measured formation enthalpies by 0.06 eV per atom and volumes by 1.7% on average. Its competing phases and elements may have used any of our builds. Put on one zero, their energies agreed within 0.13 meV per atom in nine of ten, but about one magnetic run in fifty ended in another state."}}, "run_times": {"relaxation_and_ground_state": ["The learned potential PET-MAD, first guess at the structure, which DFT may not use (12 atoms): 11 s on 4 vCPUs (Intel Xeon).", "r²SCAN+rVV10 single point, 2 runs (12 atoms): 12 s (32 k-points, spin-polarised) and 13 s (120 k-points) on 4 vCPUs (Intel Xeon).", "r²SCAN+rVV10 relaxation (12 atoms, 32 k-points, 6 steps): 13 s on 4 vCPUs (AMD EPYC).", "r²SCAN+rVV10 single point with band energies (12 atoms, 32 k-points, bands at 48 k-points): 5 s on 16 vCPUs (AMD EPYC).", "r²SCAN+rVV10 single point with band energies (12 atoms, 32 k-points, bands at 11 k-points): 9 s on 4 vCPUs (Intel Xeon).", "Together these used 5.2 vCPU-minutes."]}}